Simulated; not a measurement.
{"formula": "CaBiGaO5", "space_group": "C2/c", "property": "relaxed structure and formation energy", "method": {"name": "r²SCAN", "program": "dft", "known_error": "On oxides and halides in our tests, it missed measured formation enthalpies by 0.07 eV per atom and volumes by 1% on average. Its competing phases and elements may have used one too. Put on one zero, their energies agreed within 0.13 meV per atom in nine of ten, but about one magnetic run in fifty ended in another state."}, "notes": ["A learned potential took the relaxation's first steps, and DFT finished it. No distortion of lower symmetry was looked for, except any that an order of spins or orbitals brings, so the crystal may be unstable against one.", "The values with spin–orbit coupling rest on a further run, with no atom moved. All the others leave it out. In our tests on four compounds of Pb, formation energies lay 0.12 eV per atom below measured enthalpies on average without the coupling, and 0.03 below with it.", "The hull is built from a list of measured and predicted phases of these elements, in the same method. Most of those were relaxed by a learned potential and then loosely by DFT, which in a few left the potential's cell as it was.", "Without spin–orbit coupling, which lowers free atoms of Tl, Pb, Bi and Po, the cohesive energy is too high.", "A label such as O1 counts that element's sites, in the structure's order.", "Our list of phases has no other structure of this formula, so none was compared.", "The gap in r²SCAN is typically 20 to 30% too narrow, by our tests."], "structure": {"cell": {"a": 6.861, "b": 9.309, "c": 7.537, "beta": 114.34}, "sites": [["Ca", "4e", 0, 0.339, 0.25], ["Bi", "4a", 0, 0, 0], ["Ga", "4e", 0, 0.6855, 0.25], ["O", "4e", 0, 0.0924, 0.25], ["O", "8f", 0.1185, 0.2044, 0.6176], ["O", "8f", 0.1801, 0.4461, 0.9244]], "relaxed_in": "r²SCAN", "before_relaxation": {"source": "a calculated one from the Alexandria database", "space_group": "C2/c", "cell": {"a": 6.987, "b": 9.438, "c": 7.686, "beta": 114.77}, "sites": [["Ca", "4e", 0, 0.3393, 0.25], ["Bi", "4a", 0, 0, 0], ["Ga", "4e", 0, 0.6862, 0.25], ["O", "4e", 0, 0.0947, 0.25], ["O", "8f", 0.1198, 0.2053, 0.6193], ["O", "8f", 0.1779, 0.4475, 0.9221]]}}, "values": {"formation_energy_eV_per_atom": -1.929, "energy_above_hull_meV_per_atom": 2, "cohesive_energy_eV_per_atom": 4.6, "band_gap_eV": 1.74, "gap_is_direct": true, "least_direct_gap_eV": 1.74, "density_g_per_cm3": 6.04, "volume_Å3_per_atom": 13.71, "magnetic_order": "none", "formation_energy_with_spin_orbit_eV_per_atom": -1.869, "band_gap_with_spin_orbit_eV": 1.77, "least_direct_gap_with_spin_orbit_eV": 1.77, "dimensions_of_bonding": 3, "is_polar": false, "nearest_neighbours_Å": {"Ga–O": 1.84, "Bi–O": 2.07, "Ca–O": 2.3}, "neighbours": {"Ca": "7 O (5 at 2.30 to 2.43 and 2 at 2.84 Å) [2 more O at 3.32 Å]", "Bi": "6 O (2 at 2.07, 2 at 2.09 and 2 at 2.11 Å) [BiO₆ octahedron, angles 82 to 98°]", "Ga": "4 O (2 at 1.84 and 2 at 1.85 Å) [GaO₄ tetrahedron, angles 97 to 116°]", "O1": "2 Bi at 2.07 Å (131° apart) and 1 Ca at 2.30 Å", "O2": "1 Ga at 1.84 Å, 1 Bi at 2.11 Å (Ga–O–Bi 123°) and 2 Ca at 2.42 and 2.84 Å", "O3": "1 Ga at 1.85 Å, 1 Bi at 2.09 Å (Ga–O–Bi 132°) and 1 Ca at 2.43 Å"}, "shortest_distances_of_other_pairs_Å": {"Ca–Ga": 3.23, "Bi–Ga": 3.48, "Ca–Bi": 3.5, "Bi–Bi": 3.77}, "lowest_mixture_of_other_formulas": [{"formula": "Ca2Bi2O7", "space_group": "Imma", "share_of_atoms": 0.688, "formation_energy_eV_per_atom": -1.86, "structure_is_by_analogy": true}, {"formula": "Ga2O3", "space_group": "C2/m", "share_of_atoms": 0.312, "formation_energy_eV_per_atom": -2.087, "structure_is_from": "the Materials Project"}], "energy_above_that_mixture_meV_per_atom": 2}, "notes_on_the_results": {"notes": ["Through its 7 O, Ca shares edges with 2 Ca, 4 Bi and 1 Ga, and corners with 4 Ga. Through its 6 O, Bi shares edges with 4 Ca, and corners with 2 Bi (Bi–O–Bi 131°) and 4 Ga. Through its 4 O, Ga shares an edge with 1 Ca, and corners with 4 Ca and 4 Bi.", "The formation energy is relative to fcc Ca, rhombohedral Bi, α-Ga and O₂ molecules.", "No moments survive from a start with parallel spins.", "The band gap is direct, at Γ."]}, "run_times": {"relaxation_and_ground_state": ["The learned potential PET-MAD, first guess at the structure, which DFT may not use (16 atoms): 13 s on 4 vCPUs (AMD EPYC).", "r²SCAN single point, 2 runs (16 atoms): 8 s (30 k-points) and 20 s (45 k-points, spin-polarised) on 4 vCPUs (AMD EPYC).", "r²SCAN single point (16 atoms, 175 k-points): 9 s on 16 vCPUs (AMD EPYC).", "r²SCAN relaxation (16 atoms, 45 k-points, 5 steps): 7 s on 16 vCPUs (AMD EPYC).", "r²SCAN single point with band energies (16 atoms, 45 k-points, bands at 118 k-points): 15 s on 16 vCPUs (AMD EPYC).", "r²SCAN single point with band energies (16 atoms, 45 k-points, bands at 5 k-points): 10 s on 4 vCPUs (AMD EPYC).", "r²SCAN+SOC single point with band energies (16 atoms, 30 k-points, bands at 10 k-points): 12 s on 16 vCPUs (AMD EPYC).", "Together these used 15 vCPU-minutes."]}}